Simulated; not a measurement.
{"material": "monolayer MoSe₂ on Zr(10-10)", "family": "contacts to monolayer semiconductors", "design": {"channel": "MoSe2", "contact": "Zr", "face": "(10-10)"}, "system": "monolayer MoSe₂ on Zr(10-10)", "channel": "MoSe₂", "contact": "Zr", "contact_structure": "hcp", "contact_face": "(10-10)", "method": "One unstrained sheet on a slab of the contact, relaxed in r²SCAN+rVV10 by our DFT code, with 0.1 eV of Gaussian smearing, from a structure that the learned potential PET-MAD had chosen and relaxed. The free sheet's HSE06 band edges, with spin–orbit shifts from r²SCAN in VASP, are placed by the electrostatic potential at the sheet's innermost atoms. The values are the cells' weighted mean.", "check_against_measurements": {"summary": "Against published spectra of 18 monolayers on clean conductors (such as those of Bruix et al.), hole barriers were 0.20 eV off (root mean square, and 0.64 at worst), and the change from one channel to another 0.13 eV off, while three monolayer transistors' electron barriers (Xing et al. and Liu et al.) were 0.16 to 0.63 eV under the calculated ones. The change from one contact to another is much less sure: in those spectra it was 0.23 eV off, no better than predicting no change (0.20), and in devices, mostly of thicker flakes that were calculated as one sheet, it was 0.34 eV off against 0.42, a gain that rests on one laboratory's series, with only 5 of 14 large calculated changes measured at half their size or more. One more measured contact gave no result, as its relaxation didn't settle. A later comparison, with one spectrum each of MoSSe, WSSe, PtTe₂, phosphorene, arsenene and PbI₂ (such as that of Sakano et al.), was worse: their hole barriers were 0.38 eV off (0.73 for phosphorene), and a change of channel 0.41 eV, against 0.73 for predicting none. Beyond those, only the dichalcogenides of Mo and W, PtSe₂, InSe and GaSe were compared. The other properties, the metallic compounds and most of the other contacts weren't.", "properties": {"electron barrier": {"bar": "missed, with an error of 0.23 eV in a change of contact in spectra, against 0.20 for predicting no change, though it met the bar in devices and, over all the spectra, for a change of channel", "least_change_taken_as_resolved": "0.45 eV"}, "hole barrier": {"bar": "missed, with an error of 0.23 eV in a change of contact in spectra, against 0.20 for predicting no change, though it met the bar in devices and, over all the spectra, for a change of channel", "least_change_taken_as_resolved": "0.45 eV"}}, "failed": {"a barrier's change between two contacts, against spectra": "an error in a change of 0.23 eV, against a bar of 0.40 and 0.20 for predicting no change, though it beat that against devices"}}, "limits": "This is an ideal, clean and static contact to an undoped sheet, unlike a metal that is evaporated straight onto one. The free sheet's edges are moved rigidly, which leaves out the contact's screening of the gap and the mixing of their states. Barriers read from transistors can be far lower. Only pure Fe, Co and Ni have spin, and no charge density wave is looked for, though a contact's free top layer can relax into one. The sheet can shift one thin slab's work function by up to about 0.3 eV.", "caution": "Some of these results are doubtful; see the notes after them.", "definitions": "The electron barrier is the sheet's conduction edge less the Fermi level, and the hole barrier the Fermi level less its valence edge. The spacing is between the two facing planes of atoms. The work of separation parts the two without letting either relax.", "free_sheet": {"structure": "2H", "lattice_A": [3.304, 3.304], "ionisation_energy_eV": 5.622, "electron_affinity_eV": 3.817}, "values": {"electron_barrier_eV": 0.835, "hole_barrier_eV": 0.97, "work_function_of_slab_underside_eV": 3.855, "vacuum_level_change_on_adding_sheet_eV": 0.732, "rigid_work_of_separation_J_per_m2": 2.536, "spacing_between_outer_planes_A": 2.129}, "cells": [{"contact_thickness": "6 planes", "contact_strains": [0.015, -0.019], "area_A2": 198.49, "weight": 0.5, "values": {"electron_barrier_eV": 0.786, "hole_barrier_eV": 1.019, "work_function_of_slab_underside_eV": 3.914, "vacuum_level_change_on_adding_sheet_eV": 0.629, "rigid_work_of_separation_J_per_m2": 2.108, "spacing_between_outer_planes_A": 2.184}, "largest_force_eV_per_A": 0.027, "structure_from_learned_potential": {"cell_A": [[-3.304, 11.444, 0.0], [-14.866, -8.583, 0.0], [0.0, 0.0, 25.781]], "symbols": ["Mo", "Se", "Se", "Mo", "Se", "Se", "Mo", "Se", "Se", "Mo", "Se", "Se", "Mo", "Se", "Se", "Mo", "Se", "Se", "Mo", "Se", "Se", "Mo", "Se", "Se", "Mo", "Se", "Se", "Mo", "Se", "Se", "Mo", "Se", "Se", "Mo", "Se", "Se", "Mo", "Se", "Se", "Mo", "Se", "Se", "Mo", "Se", "Se", "Mo", "Se", "Se", "Mo", "Se", "Se", "Mo", "Se", "Se", "Mo", "Se", "Se", "Mo", "Se", "Se", "Mo", "Se", "Se", "Zr", "Zr", "Zr", "Zr", "Zr", "Zr", "Zr", "Zr", "Zr", "Zr", "Zr", "Zr", "Zr", "Zr", "Zr", "Zr", "Zr", "Zr", "Zr", "Zr", "Zr", "Zr", "Zr", "Zr", "Zr", "Zr", "Zr", "Zr", "Zr", "Zr", "Zr", "Zr", "Zr", "Zr", "Zr", "Zr", "Zr", "Zr", "Zr", "Zr", "Zr", "Zr", "Zr", "Zr", "Zr", "Zr", "Zr", "Zr", "Zr", "Zr", "Zr", "Zr", "Zr", "Zr", "Zr", "Zr", "Zr", "Zr", "Zr", "Zr", "Zr", "Zr", "Zr", "Zr", "Zr", "Zr", "Zr", "Zr", "Zr", "Zr", "Zr", "Zr"], "positions_A": [[-14.89, -6.107, 17.024], [-14.746, -4.316, 18.697], [-14.782, -4.435, 14.891], [-16.247, -3.513, 16.866], [-16.32, -1.497, 18.422], [-16.402, -1.366, 15.308], [-18.204, -0.515, 17.003], [-17.992, 1.324, 18.725], [-18.114, 1.405, 15.396], [-11.414, -6.486, 16.936], [-11.512, -4.414, 18.436], [-11.571, -4.484, 15.38], [-13.315, -3.331, 16.875], [-13.102, -1.554, 18.622], [-13.016, -1.594, 14.989], [-14.521, -0.479, 16.848], [-14.656, 1.306, 18.615], [-14.757, 1.502, 15.037], [-16.338, 2.217, 17.012], [-16.445, 4.204, 18.589], [-16.661, 4.138, 15.388], [-9.691, -3.482, 16.897], [-9.758, -1.58, 18.528], [-9.852, -1.63, 15.119], [-11.492, -0.777, 16.902], [-11.435, 1.266, 18.473], [-11.34, 1.282, 15.431], [-13.174, 2.354, 16.886], [-13.111, 4.154, 18.642], [-13.051, 4.257, 15.094], [-6.639, -3.376, 17.021], [-6.502, -1.475, 18.635], [-6.349, -1.584, 15.133], [-8.083, -0.647, 16.864], [-8.084, 1.229, 18.598], [-8.134, 1.28, 15.019], [-9.633, 2.316, 16.995], [-9.845, 4.158, 18.699], [-9.77, 4.216, 15.414], [-11.496, 5.168, 16.979], [-11.511, 7.035, 18.68], [-11.39, 7.012, 15.149], [-4.804, -0.596, 16.999], [-4.74, 1.46, 18.454], [-4.823, 1.452, 15.398], [-6.612, 2.394, 16.945], [-6.459, 4.158, 18.729], [-6.553, 4.271, 15.172], [-8.115, 5.025, 17.086], [-8.165, 7.082, 18.632], [-8.128, 7.081, 15.594], [-1.529, -0.563, 17.176], [-1.5, 1.401, 18.715], [-1.833, 1.519, 14.308], [-2.86, 2.307, 16.831], [-3.175, 4.245, 18.447], [-3.277, 4.401, 15.317], [-5.035, 5.312, 16.971], [-4.825, 7.078, 18.768], [-4.878, 7.151, 15.181], [-6.359, 8.105, 17.084], [-6.521, 9.972, 18.78], [-6.403, 10.026, 15.407], [-12.492, -6.16, 13.141], [-10.3, -3.675, 13.19], [-14.603, -0.442, 13.222], [-8.26, -1.185, 13.093], [-12.478, 2.106, 13.227], [-6.063, 0.975, 13.056], [-9.958, 4.336, 12.829], [0.054, 0.011, 13.139], [-3.772, 3.099, 13.078], [-7.731, 6.619, 13.001], [-1.691, 5.565, 13.224], [-5.598, 8.925, 13.072], [-15.534, -5.66, 12.338], [-13.407, -3.227, 12.529], [-17.487, -0.14, 12.329], [-11.409, -0.822, 12.663], [-15.272, 2.34, 12.24], [-9.269, 1.492, 12.444], [-12.917, 4.899, 12.308], [-3.074, 0.279, 12.272], [-6.899, 3.767, 12.444], [-10.719, 7.248, 12.42], [-4.722, 6.057, 12.413], [-5.292, -1.937, 12.456], [-13.765, -7.391, 10.413], [-11.563, -5.007, 10.413], [-15.417, -1.669, 10.413], [-9.36, -2.623, 10.413], [-13.215, 0.715, 10.413], [-7.158, -0.238, 10.413], [-11.012, 3.1, 10.413], [-4.405, 10.252, 10.413], [-4.956, 2.146, 10.413], [-8.81, 5.484, 10.413], [-2.753, 4.53, 10.413], [-6.607, 7.868, 10.413], [-1.927, 1.669, 9.671], [-14.591, -4.53, 9.671], [-3.579, 7.391, 9.671], [-12.389, -2.146, 9.671], [-16.243, 1.192, 9.671], [-10.186, 0.238, 9.671], [-14.041, 3.576, 9.671], [-4.13, -0.715, 9.671], [-7.984, 2.623, 9.671], [-11.838, 5.96, 9.671], [-5.781, 5.007, 9.671], [-6.332, -3.1, 9.671], [-14.866, -8.583, 7.756], [-12.664, -6.199, 7.756], [-16.518, -2.861, 7.756], [-10.462, -3.815, 7.756], [-14.316, -0.477, 7.756], [-8.259, -1.43, 7.756], [-12.113, 1.907, 7.756], [-5.506, 9.06, 7.756], [-6.057, 0.954, 7.756], [-9.911, 4.292, 7.756], [-3.854, 3.338, 7.756], [-7.708, 6.676, 7.756], [-3.028, 0.477, 7.0], [-15.692, -5.722, 7.0], [-4.68, 6.199, 7.0], [-13.49, -3.338, 7.0], [-17.344, 0.0, 7.0], [-11.288, -0.954, 7.0], [-15.142, 2.384, 7.0], [-5.231, -1.907, 7.0], [-9.085, 1.43, 7.0], [-12.939, 4.768, 7.0], [-6.883, 3.815, 7.0], [-10.737, 7.153, 7.0]]}, "structure_after_dft": {"cell_A": [[-3.304, 11.444, 0.0], [-14.866, -8.583, 0.0], [0.0, 0.0, 25.781]], "symbols": ["Mo", "Se", "Se", "Mo", "Se", "Se", "Mo", "Se", "Se", "Mo", "Se", "Se", "Mo", "Se", "Se", "Mo", "Se", "Se", "Mo", "Se", "Se", "Mo", "Se", "Se", "Mo", "Se", "Se", "Mo", "Se", "Se", "Mo", "Se", "Se", "Mo", "Se", "Se", "Mo", "Se", "Se", "Mo", "Se", "Se", "Mo", "Se", "Se", "Mo", "Se", "Se", "Mo", "Se", "Se", "Mo", "Se", "Se", "Mo", "Se", "Se", "Mo", "Se", "Se", "Mo", "Se", "Se", "Zr", "Zr", "Zr", "Zr", "Zr", "Zr", "Zr", "Zr", "Zr", "Zr", "Zr", "Zr", "Zr", "Zr", "Zr", "Zr", "Zr", "Zr", "Zr", "Zr", "Zr", "Zr", "Zr", "Zr", "Zr", "Zr", "Zr", "Zr", "Zr", "Zr", "Zr", "Zr", "Zr", "Zr", "Zr", "Zr", "Zr", "Zr", "Zr", "Zr", "Zr", "Zr", "Zr", "Zr", "Zr", "Zr", "Zr", "Zr", "Zr", "Zr", "Zr", "Zr", "Zr", "Zr", "Zr", "Zr", "Zr", "Zr", "Zr", "Zr", "Zr", "Zr", "Zr", "Zr", "Zr", "Zr", "Zr", "Zr", "Zr", "Zr", "Zr", "Zr"], "positions_A": [[-14.959, -6.072, 17.068], [-14.78, -4.304, 18.759], [-14.822, -4.427, 14.949], [-16.218, -3.421, 16.928], [-16.374, -1.482, 18.524], [-16.477, -1.342, 15.186], [-18.135, -0.488, 17.01], [-18.058, 1.33, 18.759], [-18.188, 1.421, 15.361], [-11.461, -6.362, 17.0], [-11.54, -4.352, 18.525], [-11.576, -4.447, 15.354], [-13.347, -3.415, 16.92], [-13.138, -1.522, 18.558], [-13.026, -1.556, 15.084], [-14.701, -0.522, 16.863], [-14.746, 1.314, 18.604], [-14.774, 1.51, 15.23], [-16.476, 2.232, 17.04], [-16.507, 4.236, 18.627], [-16.67, 4.186, 15.461], [-9.748, -3.49, 16.92], [-9.809, -1.554, 18.527], [-9.85, -1.574, 15.202], [-11.484, -0.564, 16.937], [-11.49, 1.301, 18.66], [-11.406, 1.377, 15.385], [-13.104, 2.363, 16.988], [-13.169, 4.207, 18.702], [-13.102, 4.257, 15.229], [-6.58, -3.416, 17.072], [-6.523, -1.462, 18.645], [-6.373, -1.574, 15.235], [-8.12, -0.573, 16.904], [-8.121, 1.258, 18.658], [-8.19, 1.357, 15.168], [-9.776, 2.237, 17.077], [-9.857, 4.188, 18.722], [-9.804, 4.202, 15.527], [-11.542, 5.192, 17.044], [-11.531, 7.082, 18.706], [-11.385, 7.015, 15.208], [-4.825, -0.537, 17.04], [-4.749, 1.483, 18.524], [-4.857, 1.444, 15.382], [-6.609, 2.374, 16.99], [-6.482, 4.185, 18.734], [-6.577, 4.26, 15.258], [-8.128, 5.149, 17.131], [-8.185, 7.107, 18.745], [-8.168, 7.095, 15.522], [-1.544, -0.514, 17.187], [-1.54, 1.408, 18.767], [-1.84, 1.472, 14.276], [-2.883, 2.247, 16.855], [-3.164, 4.222, 18.472], [-3.239, 4.379, 15.308], [-5.0, 5.242, 16.994], [-4.82, 7.073, 18.714], [-4.9, 7.13, 15.296], [-6.479, 8.069, 17.112], [-6.528, 9.981, 18.775], [-6.452, 10.01, 15.453], [-12.528, -6.218, 13.116], [-10.331, -3.722, 13.136], [-14.583, -0.45, 13.249], [-8.217, -1.274, 13.078], [-12.057, 2.048, 12.956], [-5.99, 0.969, 13.011], [-9.987, 4.274, 12.912], [0.181, 0.064, 13.073], [-3.777, 3.133, 13.027], [-7.692, 6.622, 12.955], [-1.708, 5.584, 13.125], [-5.726, 8.868, 13.054], [-15.48, -5.612, 12.385], [-13.372, -3.248, 12.608], [-17.481, -0.088, 12.434], [-11.286, -0.859, 12.634], [-15.098, 2.323, 12.352], [-9.091, 1.466, 12.462], [-12.954, 4.79, 12.416], [-3.086, 0.249, 12.278], [-6.876, 3.812, 12.433], [-10.776, 7.142, 12.416], [-4.712, 6.121, 12.519], [-5.356, -1.992, 12.5], [-13.765, -7.391, 10.372], [-11.563, -5.007, 10.372], [-15.417, -1.669, 10.372], [-9.36, -2.623, 10.372], [-13.215, 0.715, 10.372], [-7.158, -0.238, 10.372], [-11.012, 3.1, 10.372], [-4.405, 10.252, 10.372], [-4.956, 2.146, 10.372], [-8.81, 5.484, 10.372], [-2.753, 4.53, 10.372], [-6.607, 7.868, 10.372], [-1.927, 1.669, 9.659], [-14.591, -4.53, 9.659], [-3.579, 7.391, 9.659], [-12.389, -2.146, 9.659], [-16.243, 1.192, 9.659], [-10.186, 0.238, 9.659], [-14.041, 3.576, 9.659], [-4.13, -0.715, 9.659], [-7.984, 2.623, 9.659], [-11.838, 5.96, 9.659], [-5.781, 5.007, 9.659], [-6.332, -3.1, 9.659], [-14.866, -8.583, 7.698], [-12.664, -6.199, 7.698], [-16.518, -2.861, 7.698], [-10.462, -3.815, 7.698], [-14.316, -0.477, 7.698], [-8.259, -1.43, 7.698], [-12.113, 1.907, 7.698], [-5.506, 9.06, 7.698], [-6.057, 0.954, 7.698], [-9.911, 4.292, 7.698], [-3.854, 3.338, 7.698], [-7.708, 6.676, 7.698], [-3.028, 0.477, 6.928], [-15.692, -5.722, 6.928], [-4.68, 6.199, 6.928], [-13.49, -3.338, 6.928], [-17.344, 0.0, 6.928], [-11.288, -0.954, 6.928], [-15.142, 2.384, 6.928], [-5.231, -1.907, 6.928], [-9.085, 1.43, 6.928], [-12.939, 4.768, 6.928], [-6.883, 3.815, 6.928], [-10.737, 7.153, 6.928]]}}, {"contact_thickness": "8 planes", "contact_strains": [0.015, -0.019], "area_A2": 198.49, "weight": 0.5, "values": {"electron_barrier_eV": 0.884, "hole_barrier_eV": 0.922, "work_function_of_slab_underside_eV": 3.795, "vacuum_level_change_on_adding_sheet_eV": 0.836, "rigid_work_of_separation_J_per_m2": 2.965, "spacing_between_outer_planes_A": 2.075}, "largest_force_eV_per_A": 0.027, "structure_from_learned_potential": {"cell_A": [[-3.304, 11.444, 0.0], [-14.866, -8.583, 0.0], [0.0, 0.0, 28.949]], "symbols": ["Mo", "Se", "Se", "Mo", "Se", "Se", "Mo", "Se", "Se", "Mo", "Se", "Se", "Mo", "Se", "Se", "Mo", "Se", "Se", "Mo", "Se", "Se", "Mo", "Se", "Se", "Mo", "Se", "Se", "Mo", "Se", "Se", "Mo", "Se", "Se", "Mo", "Se", "Se", "Mo", "Se", "Se", "Mo", "Se", "Se", "Mo", "Se", "Se", "Mo", "Se", "Se", "Mo", "Se", "Se", "Mo", "Se", "Se", "Mo", "Se", "Se", "Mo", "Se", "Se", "Mo", "Se", "Se", "Zr", "Zr", "Zr", "Zr", "Zr", "Zr", "Zr", "Zr", "Zr", "Zr", "Zr", "Zr", "Zr", "Zr", "Zr", "Zr", "Zr", "Zr", "Zr", "Zr", "Zr", "Zr", "Zr", "Zr", "Zr", "Zr", "Zr", "Zr", "Zr", "Zr", "Zr", "Zr", "Zr", "Zr", "Zr", "Zr", "Zr", "Zr", "Zr", "Zr", "Zr", "Zr", "Zr", "Zr", "Zr", "Zr", "Zr", "Zr", "Zr", "Zr", "Zr", "Zr", "Zr", "Zr", "Zr", "Zr", "Zr", "Zr", "Zr", "Zr", "Zr", "Zr", "Zr", "Zr", "Zr", "Zr", "Zr", "Zr", "Zr", "Zr", "Zr", "Zr", "Zr", "Zr", "Zr", "Zr", "Zr", "Zr", "Zr", "Zr", "Zr", "Zr", "Zr", "Zr", "Zr", "Zr", "Zr", "Zr", "Zr", "Zr", "Zr", "Zr", "Zr", "Zr", "Zr", "Zr"], "positions_A": [[-23.751, -0.055, 19.983], [-23.643, 1.639, 21.837], [-23.615, 1.764, 18.193], [-25.146, 2.64, 20.114], [-25.335, 4.541, 21.802], [-25.094, 4.64, 18.55], [-26.876, 5.506, 20.015], [-26.78, 7.52, 21.489], [-26.795, 7.53, 18.405], [-19.981, -0.35, 19.9], [-20.287, 1.556, 21.558], [-20.286, 1.838, 18.437], [-22.128, 2.662, 20.113], [-21.925, 4.436, 21.948], [-21.972, 4.638, 18.567], [-23.53, 5.481, 20.348], [-23.569, 7.412, 21.914], [-23.816, 7.572, 17.27], [-24.798, 8.289, 19.907], [-25.17, 10.281, 21.442], [-25.225, 10.444, 18.41], [-18.481, 2.579, 20.076], [-18.604, 4.397, 21.87], [-18.596, 4.632, 18.617], [-20.296, 5.445, 20.281], [-20.265, 7.432, 21.809], [-20.541, 7.328, 18.581], [-22.077, 8.383, 20.216], [-21.898, 10.274, 21.796], [-21.782, 10.279, 17.479], [-15.448, 2.65, 20.051], [-15.251, 4.43, 21.856], [-15.389, 4.598, 18.509], [-16.928, 5.433, 20.31], [-16.963, 7.374, 21.856], [-17.615, 7.202, 17.155], [-18.549, 8.156, 20.1], [-18.679, 10.204, 21.601], [-18.74, 10.136, 18.51], [-20.445, 11.287, 20.017], [-20.237, 13.032, 21.773], [-20.197, 13.086, 18.143], [-13.65, 5.345, 20.122], [-13.692, 7.332, 21.746], [-13.815, 7.332, 18.606], [-15.446, 8.423, 20.186], [-15.34, 10.258, 21.838], [-15.4, 10.042, 18.08], [-16.869, 10.979, 20.01], [-16.923, 13.047, 21.508], [-17.046, 13.021, 18.416], [-10.502, 5.457, 19.938], [-10.34, 7.318, 21.662], [-10.453, 7.427, 18.244], [-12.021, 8.282, 20.105], [-12.111, 10.28, 21.659], [-12.052, 10.268, 18.555], [-13.884, 11.184, 20.005], [-13.679, 13.108, 21.611], [-13.538, 13.054, 18.097], [-15.2, 14.085, 19.893], [-15.245, 15.86, 21.681], [-15.415, 15.961, 18.038], [-12.654, -6.059, 16.043], [-10.445, -3.75, 15.965], [-14.192, -0.289, 16.331], [-8.19, -1.416, 15.967], [-12.231, 2.195, 16.279], [-6.032, 0.817, 16.158], [-9.896, 4.304, 16.108], [-0.332, 0.126, 16.436], [-3.653, 3.244, 16.248], [-7.586, 6.41, 16.115], [-1.588, 5.824, 16.377], [-5.539, 8.894, 16.289], [-15.632, -5.644, 15.176], [-13.315, -3.01, 15.118], [-17.314, 0.191, 15.43], [-11.208, -0.744, 15.4], [-15.197, 2.476, 15.266], [-9.103, 1.432, 15.39], [-12.911, 4.904, 15.259], [-3.077, 0.402, 15.115], [-6.918, 3.6, 15.164], [-10.651, 7.182, 15.419], [-4.584, 6.17, 15.245], [-5.199, -1.993, 15.288], [-13.765, -7.391, 13.417], [-11.563, -5.007, 13.417], [-15.417, -1.669, 13.417], [-9.36, -2.623, 13.417], [-13.215, 0.715, 13.417], [-7.158, -0.238, 13.417], [-11.012, 3.1, 13.417], [-4.405, 10.252, 13.417], [-4.956, 2.146, 13.417], [-8.81, 5.484, 13.417], [-2.753, 4.53, 13.417], [-6.607, 7.868, 13.417], [-1.927, 1.669, 12.494], [-14.591, -4.53, 12.494], [-3.579, 7.391, 12.494], [-12.389, -2.146, 12.494], [-16.243, 1.192, 12.494], [-10.186, 0.238, 12.494], [-14.041, 3.576, 12.494], [-4.13, -0.715, 12.494], [-7.984, 2.623, 12.494], [-11.838, 5.96, 12.494], [-5.781, 5.007, 12.494], [-6.332, -3.1, 12.494], [-14.866, -8.583, 10.614], [-12.664, -6.199, 10.614], [-16.518, -2.861, 10.614], [-10.462, -3.815, 10.614], [-14.316, -0.477, 10.614], [-8.259, -1.43, 10.614], [-12.113, 1.907, 10.614], [-5.506, 9.06, 10.614], [-6.057, 0.954, 10.614], [-9.911, 4.292, 10.614], [-3.854, 3.338, 10.614], [-7.708, 6.676, 10.614], [-3.028, 0.477, 9.706], [-15.692, -5.722, 9.706], [-4.68, 6.199, 9.706], [-13.49, -3.338, 9.706], [-17.344, 0.0, 9.706], [-11.288, -0.954, 9.706], [-15.142, 2.384, 9.706], [-5.231, -1.907, 9.706], [-9.085, 1.43, 9.706], [-12.939, 4.768, 9.706], [-6.883, 3.815, 9.706], [-10.737, 7.153, 9.706], [-4.405, 10.252, 7.881], [-13.765, -7.391, 7.881], [-2.753, 4.53, 7.881], [-11.563, -5.007, 7.881], [-15.417, -1.669, 7.881], [-9.36, -2.623, 7.881], [-13.215, 0.715, 7.881], [-6.607, 7.868, 7.881], [-7.158, -0.238, 7.881], [-11.012, 3.1, 7.881], [-4.956, 2.146, 7.881], [-8.81, 5.484, 7.881], [-4.13, -0.715, 7.0], [-1.927, 1.669, 7.0], [-5.781, 5.007, 7.0], [-14.591, -4.53, 7.0], [-3.579, 7.391, 7.0], [-12.389, -2.146, 7.0], [-16.243, 1.192, 7.0], [-6.332, -3.1, 7.0], [-10.186, 0.238, 7.0], [-14.041, 3.576, 7.0], [-7.984, 2.623, 7.0], [-11.838, 5.96, 7.0]]}, "structure_after_dft": {"cell_A": [[-3.304, 11.444, 0.0], [-14.866, -8.583, 0.0], [0.0, 0.0, 28.949]], "symbols": ["Mo", "Se", "Se", "Mo", "Se", "Se", "Mo", "Se", "Se", "Mo", "Se", "Se", "Mo", "Se", "Se", "Mo", "Se", "Se", "Mo", "Se", "Se", "Mo", "Se", "Se", "Mo", "Se", "Se", "Mo", "Se", "Se", "Mo", "Se", "Se", "Mo", "Se", "Se", "Mo", "Se", "Se", "Mo", "Se", "Se", "Mo", "Se", "Se", "Mo", "Se", "Se", "Mo", "Se", "Se", "Mo", "Se", "Se", "Mo", "Se", "Se", "Mo", "Se", "Se", "Mo", "Se", "Se", "Zr", "Zr", "Zr", "Zr", "Zr", "Zr", "Zr", "Zr", "Zr", "Zr", "Zr", "Zr", "Zr", "Zr", "Zr", "Zr", "Zr", "Zr", "Zr", "Zr", "Zr", "Zr", "Zr", "Zr", "Zr", "Zr", "Zr", "Zr", "Zr", "Zr", "Zr", "Zr", "Zr", "Zr", "Zr", "Zr", "Zr", "Zr", "Zr", "Zr", "Zr", "Zr", "Zr", "Zr", "Zr", "Zr", "Zr", "Zr", "Zr", "Zr", "Zr", "Zr", "Zr", "Zr", "Zr", "Zr", "Zr", "Zr", "Zr", "Zr", "Zr", "Zr", "Zr", "Zr", "Zr", "Zr", "Zr", "Zr", "Zr", "Zr", "Zr", "Zr", "Zr", "Zr", "Zr", "Zr", "Zr", "Zr", "Zr", "Zr", "Zr", "Zr", "Zr", "Zr", "Zr", "Zr", "Zr", "Zr", "Zr", "Zr", "Zr", "Zr", "Zr", "Zr", "Zr", "Zr"], "positions_A": [[-23.843, -0.199, 20.047], [-23.833, 1.598, 21.796], [-23.747, 1.689, 18.356], [-25.415, 2.609, 20.14], [-25.568, 4.453, 21.878], [-25.321, 4.604, 18.549], [-27.071, 5.437, 20.095], [-27.018, 7.461, 21.584], [-26.898, 7.489, 18.509], [-20.241, -0.194, 20.224], [-20.533, 1.653, 21.869], [-20.43, 1.784, 18.519], [-22.189, 2.614, 20.198], [-22.186, 4.462, 21.957], [-22.222, 4.649, 18.67], [-23.868, 5.506, 20.42], [-23.836, 7.332, 22.125], [-23.922, 7.526, 17.146], [-24.935, 8.309, 20.116], [-25.423, 10.244, 21.678], [-25.228, 10.378, 18.504], [-18.818, 2.638, 20.295], [-18.858, 4.514, 22.014], [-18.841, 4.641, 18.702], [-20.521, 5.501, 20.346], [-20.471, 7.425, 21.966], [-20.77, 7.46, 18.692], [-22.324, 8.386, 20.473], [-22.163, 10.266, 22.061], [-21.811, 10.243, 17.099], [-15.607, 2.612, 20.184], [-15.492, 4.462, 21.916], [-15.714, 4.555, 18.615], [-17.224, 5.5, 20.411], [-17.186, 7.416, 21.988], [-17.68, 7.096, 17.05], [-18.767, 8.2, 20.229], [-18.842, 10.224, 21.761], [-18.975, 10.172, 18.594], [-20.709, 11.235, 20.278], [-20.453, 13.076, 21.921], [-20.563, 13.06, 18.535], [-13.922, 5.343, 20.156], [-13.946, 7.356, 21.747], [-14.14, 7.326, 18.635], [-15.756, 8.465, 20.232], [-15.513, 10.274, 21.878], [-15.581, 10.102, 18.212], [-17.07, 11.078, 20.114], [-17.124, 13.063, 21.662], [-17.341, 13.036, 18.4], [-10.638, 5.477, 19.971], [-10.574, 7.316, 21.682], [-10.59, 7.399, 18.259], [-12.245, 8.263, 20.095], [-12.291, 10.205, 21.708], [-12.273, 10.226, 18.537], [-14.013, 11.188, 20.074], [-13.923, 13.12, 21.672], [-13.768, 13.038, 18.238], [-15.508, 14.026, 19.937], [-15.471, 15.871, 21.667], [-15.641, 15.989, 18.191], [-12.568, -6.094, 16.065], [-10.476, -3.711, 16.034], [-14.325, -0.274, 16.366], [-8.244, -1.441, 16.021], [-12.367, 2.235, 16.351], [-6.206, 0.847, 16.121], [-9.936, 4.374, 16.164], [-0.33, 0.116, 16.405], [-3.678, 3.211, 16.261], [-7.652, 6.474, 16.147], [-1.614, 5.756, 16.364], [-5.609, 8.994, 16.239], [-15.662, -5.713, 15.092], [-13.36, -3.084, 15.02], [-17.322, 0.142, 15.13], [-11.309, -0.843, 15.407], [-15.194, 2.448, 15.101], [-9.236, 1.376, 15.29], [-12.87, 4.924, 15.217], [-3.092, 0.415, 15.059], [-7.016, 3.565, 15.09], [-10.681, 7.196, 15.283], [-4.701, 6.08, 15.079], [-5.25, -1.939, 15.224], [-13.765, -7.391, 13.409], [-11.563, -5.007, 13.409], [-15.417, -1.669, 13.409], [-9.36, -2.623, 13.409], [-13.215, 0.715, 13.409], [-7.158, -0.238, 13.409], [-11.012, 3.1, 13.409], [-4.405, 10.252, 13.409], [-4.956, 2.146, 13.409], [-8.81, 5.484, 13.409], [-2.753, 4.53, 13.409], [-6.607, 7.868, 13.409], [-1.927, 1.669, 12.396], [-14.591, -4.53, 12.396], [-3.579, 7.391, 12.396], [-12.389, -2.146, 12.396], [-16.243, 1.192, 12.396], [-10.186, 0.238, 12.396], [-14.041, 3.576, 12.396], [-4.13, -0.715, 12.396], [-7.984, 2.623, 12.396], [-11.838, 5.96, 12.396], [-5.781, 5.007, 12.396], [-6.332, -3.1, 12.396], [-14.866, -8.583, 10.604], [-12.664, -6.199, 10.604], [-16.518, -2.861, 10.604], [-10.462, -3.815, 10.604], [-14.316, -0.477, 10.604], [-8.259, -1.43, 10.604], [-12.113, 1.907, 10.604], [-5.506, 9.06, 10.604], [-6.057, 0.954, 10.604], [-9.911, 4.292, 10.604], [-3.854, 3.338, 10.604], [-7.708, 6.676, 10.604], [-3.028, 0.477, 9.616], [-15.692, -5.722, 9.616], [-4.68, 6.199, 9.616], [-13.49, -3.338, 9.616], [-17.344, 0.0, 9.616], [-11.288, -0.954, 9.616], [-15.142, 2.384, 9.616], [-5.231, -1.907, 9.616], [-9.085, 1.43, 9.616], [-12.939, 4.768, 9.616], [-6.883, 3.815, 9.616], [-10.737, 7.153, 9.616], [-4.405, 10.252, 7.815], [-13.765, -7.391, 7.815], [-2.753, 4.53, 7.815], [-11.563, -5.007, 7.815], [-15.417, -1.669, 7.815], [-9.36, -2.623, 7.815], [-13.215, 0.715, 7.815], [-6.607, 7.868, 7.815], [-7.158, -0.238, 7.815], [-11.012, 3.1, 7.815], [-4.956, 2.146, 7.815], [-8.81, 5.484, 7.815], [-4.13, -0.715, 6.912], [-1.927, 1.669, 6.912], [-5.781, 5.007, 6.912], [-14.591, -4.53, 6.912], [-3.579, 7.391, 6.912], [-12.389, -2.146, 6.912], [-16.243, 1.192, 6.912], [-6.332, -3.1, 6.912], [-10.186, 0.238, 6.912], [-14.041, 3.576, 6.912], [-7.984, 2.623, 6.912], [-11.838, 5.96, 6.912]]}}], "notes_on_the_results": {"notes": ["in the first cell, the atoms of the sheet's lowest plane lie from 1.22 to 2.47 Å over the contact's top plane, and the barriers are means over places that differ by up to 0.58 eV", "in the second cell, the atoms of the sheet's lowest plane lie from 0.84 to 2.49 Å over the contact's top plane, and the barriers are means over places that differ by up to 0.76 eV", "a bond in the sheet has changed by over 10%, so the barriers only say where the free sheet's edges would lie"]}, "run_times": ["starting structure from the learned potential PET-MAD, 2 runs (135 to 159 atoms): 147 to 162 s each on 16 vCPUs (AMD EPYC).", "r²SCAN+rVV10 relaxation in our DFT code, 2 runs (135 to 159 atoms): 2,156 to 3,800 s each on 60 vCPUs (AMD EPYC).", "r²SCAN+rVV10 single point in our DFT code, 2 runs (135 to 159 atoms): 335 to 401 s each on 60 vCPUs (AMD EPYC, Intel Xeon).", "r²SCAN+rVV10 single points on the whole and its two parts in our DFT code, 2 runs (135 to 159 atoms): 562 to 603 s each on 60 vCPUs (AMD EPYC, Intel Xeon)."]}